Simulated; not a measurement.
{"step": "SiCl2* → SiCl* + Cl*", "covered_by": "Si*, 19 in the cell, or 16.2 a nm²", "face": "CoSi(100)", "about": "Part of a network of reactions for the thermal atomic layer deposition of CoSi on itself. The slab was cut from the crystal at rev-vdW-DF2's lattice (a = 4.419 Å), and is 7.5 Å thick, with its lowest 50% of atoms held and Co and Si outermost. In rev-vdW-DF2 it had the lowest surface energy, by only 1 to 3%, of 29 endings of 6 low-index faces that aren't polar, each in its smallest cell, at chemical potentials midway between those of the film's equilibria with its two neighbouring solids. In rev-vdW-DF2's tests of this slab with Cl, CO and an adatom, a finer k-mesh than the energies' moved an energy of adsorption by up to 0.008 eV (0.5%), a wider cell (where the site was the same) by 0.005 eV (0.3%), and more held layers by 0.01 eV (0.7%), where the percentages are of those energies' mean size. The clean slab has no moment in rev-vdW-DF2, but r²SCAN+rVV10 has a magnetic state that is 20 meV an atom lower, which isn't used.", "method": "Plane-wave PAW DFT in our DFT code. rev-vdW-DF2 made the structures and vibrations, from starts that learned potentials proposed, and r²SCAN+rVV10, optB88-vdW and RPBE are single points on those structures. optB88-vdW is close kin to rev-vdW-DF2, so their agreement shows little. RPBE has no dispersion, so it binds large fragments too weakly, to the slab and to each other. A star marks what is adsorbed. Energies are electronic, with no zero-point energy unless they say so. PET-MAD ran with D3 dispersion. The slab is Co48Si48, with its lowest 48 atoms held, in a cell of 1.17 nm² by 27.5 Å, with a dipole correction. Its k-mesh is 2×2 shifted for structures and 3×3 for energies, which are extrapolated from a Gaussian smearing of 0.2 eV. Each energy had a search for lower electronic states. rev-vdW-DF2's also tested for a magnet, and the other methods have spin only where it found one. In a bond or a structure the slab's atoms are marked (s) and the layer's (l), and z is from the slab's highest atom under the layer alone. Atoms count as bonded within 1.22 times the sum of their covalent radii plus 0.1 Å, and hollows of different stacking aren't told apart. Wavenumbers are with the slab held still, so by the reduced mass the stretch of a bond to one of its atoms is too low, by up to about half where that atom is much the lighter. The layer is held still too, so the stretch of a heavy atom's bond to one of its light atoms can be several times too low. The layer serves as the surface. Its atoms stay near their places in the lowest arrangement found in which all touch the slab, and none of the slab's moves by over about 1.8 Å. Each energy is taken against that layer alone. Whatever the equation names is added to the whole layer. Whether such a layer would form, or last at a process's temperature, isn't tested here. Each reactant and product is at its lowest found, in a cell of its own with the whole layer.", "the_layer_alone_in_rev-vdW-DF2": {"copies_by_their_bonds": {"Si to 1 Co and 1 Si": 6, "Si to 2 Co and 2 Si": 3, "Si to 1 Co": 3, "Si to 1 Si": 3, "Si to 2 Co and 3 Si": 2, "Si to 1 Co and 2 Si": 1, "Si to 2 Co and 1 Si": 1}, "contacts_of_bonding_length_between_copies": {"Si–Si": 30}}, "search": "The learned potential PET-MAD began 18 scans and 40 guesses with the bonds half made, and refined the lowest. DFT tried 3 of its lowest paths, and a lower one may exist. Moves between sites are taken to be faster than the step.", "known_errors": ["Against 15 barriers of small molecules on Ru, Rh, Ir and NiAl, derived from measurements (three are those of functionals that match molecular beams, one of them RPBE), the mean absolute error was 0.41 eV (46% of the mean size) in rev-vdW-DF2, 0.50 (55%) in r²SCAN+rVV10, 0.35 (39%) in optB88-vdW and 0.16 (18%) in RPBE. On average rev-vdW-DF2 put the 7 from the gas 0.56 eV (77%) too low, the 5 splittings on the surface 0.29 eV (31%) too low and the 3 recombinations 0.28 eV (22%) too high. In rev-vdW-DF2, 29 differences between them of over 0.2 eV (0.87 on average) were 58% off, and 86% had the right sign. So rev-vdW-DF2 missed our pass mark (0.2 eV and 25%, with differences under 50% off and 85% right in sign). RPBE met it. Trends between faces are barely tested. No measured case had a halogen, a precursor or a large ligand, or was on Mo or a silicide.", "That check is of clean faces. Among spectators only two values were checked, water's binding among O on Ru and CO's barrier to burning among O on Rh (with 0.44 of a layer, against the measured 0.5), and the mean absolute error was 0.18 eV (20% of the mean size) in rev-vdW-DF2, 0.33 (37%) in r²SCAN+rVV10, 0.18 (21%) in optB88-vdW and 0.27 (30%) in RPBE. These are too few for a pass.", "A lower arrangement may exist. A fragment that is no step's reactant has seldom had such a start.", "Of 161 random states and tops on covered faces, a search twice as long from another seed found one lower by over 0.1 eV for 29 (18%), by 1.12 eV at most, and only a higher one for 25. It found one for 1 of the 2 that had none.", "In 14 random cases with no spin in the narrower cells, VASP's r²SCAN+rVV10 gave the saddles' heights over their two ends within 0.008 eV of this program's on average (1.0% of their mean size), and 0.04 eV at worst."], "outcome": "The top is a saddle that was converged on DFT's forces, with a negative curvature along its mode. DFT relaxations from its two sides gave the structures before and after it. Those could stop at 0.05 eV/Å, so either may be a shelf and no true minimum.", "top_above_the_reactants_eV": {"covered": {"rev-vdW-DF2": 0.84, "r²SCAN+rVV10": 0.97, "optB88-vdW": 0.9, "RPBE": 0.95, "range": "0.13 eV, 14% of their mean size (0.13 eV without RPBE)"}, "clean": {"rev-vdW-DF2": 0.23, "r²SCAN+rVV10": 0.23, "optB88-vdW": 0.22, "RPBE": 0.19}}, "top_above_the_free_molecule_eV": {"covered": {"r²SCAN+rVV10": -2.52, "optB88-vdW": -2.26, "RPBE": -1.44, "signs": "agree"}, "clean": {"rev-vdW-DF2": -2.19, "r²SCAN+rVV10": -2.66, "optB88-vdW": -2.07, "RPBE": -1.36}}, "top_above_the_products_eV": {"covered": {"rev-vdW-DF2": 1.31, "r²SCAN+rVV10": 1.48, "optB88-vdW": 1.43, "RPBE": 1.52, "range": "0.21 eV, 15% of their mean size (0.17 eV without RPBE)"}, "clean": {"rev-vdW-DF2": 0.29, "r²SCAN+rVV10": 0.22, "optB88-vdW": 0.28, "RPBE": 0.2}}, "reaction_energy_eV": {"covered": {"r²SCAN+rVV10": -0.51, "optB88-vdW": -0.54, "RPBE": -0.57, "signs": "agree"}, "clean": {"rev-vdW-DF2": -0.06, "r²SCAN+rVV10": 0.01, "optB88-vdW": -0.06, "RPBE": -0.01}}, "rise_of_the_top_from_the_clean_face_eV": {"r²SCAN+rVV10": 0.14, "optB88-vdW": -0.19, "RPBE": -0.08, "signs": "differ"}, "rates": {"about": "By transition-state theory, at kT/h over the highest in free energy of the top and the two sides, with no tunnelling, diffusion or count of equivalent paths. Where two fragments meet, a constant is per site, and is to be multiplied by both coverages. The adsorbate's atoms vibrate harmonically on a rigid slab, with imaginary modes and those under 50 cm⁻¹ raised to that, which understates the entropy of what is loosely bound. They leave out the layer's own vibrations and the entropy of its arrangements.", "°C": [200, 300, 400], "forward": {"rev-vdW-DF2_zero_point_change_to_the_top_eV": -0.03, "rev-vdW-DF2_prefactor_over_the_top_at_300_°C_per_s": "6.9e+12", "log10_rate_constant_per_s": {"rev-vdW-DF2": [4.1, 5.7, 6.8], "r²SCAN+rVV10": [2.8, 4.5, 5.8], "optB88-vdW": [3.5, 5.2, 6.4], "RPBE": [2.9, 4.7, 5.9], "range": [1.3, 1.2, 1.0], "range_without_RPBE": [1.3, 1.2, 1.0]}}, "backward": {"rev-vdW-DF2_zero_point_change_to_the_top_eV": -0.02, "rev-vdW-DF2_prefactor_over_the_top_at_300_°C_per_s": "4.8e+12", "log10_rate_constant_per_s": {"rev-vdW-DF2": [-1.1, 1.3, 3.0], "r²SCAN+rVV10": [-2.9, -0.2, 1.8], "optB88-vdW": [-2.4, 0.2, 2.1], "RPBE": [-3.4, -0.6, 1.4], "range": [2.3, 1.9, 1.6], "range_without_RPBE": [1.8, 1.5, 1.2]}}, "from_the_gas": {"about": "Of an ideal gas that is trapped at every collision, and then either leaves or takes this step, on 15 sites a nm².", "collisions_per_site_and_s_at_10_Pa": [8100.0, 7400.0, 6800.0], "log10_chance_per_collision": {"rev-vdW-DF2": [0.0, 0.0, 0.0], "r²SCAN+rVV10": [0.0, 0.0, 0.0], "optB88-vdW": [0.0, 0.0, 0.0], "RPBE": [0.0, 0.0, 0.0], "range": [0.0, 0.0, 0.0], "range_without_RPBE": [0.0, 0.0, 0.0]}}}, "in_rev-vdW-DF2": {"apart": {"SiCl2*": "Si to 2 Si", "Cl*": "Cl to 1 Si", "SiCl*": "Si to 4 Si"}, "along_the_path": {"before": {"eV_against_the_top_on_the_structures_mesh": -0.84, "parting_Si2–Cl3_Å": 2.08, "bonded": "Si to 2 Si"}, "top": {"eV_against_the_top_on_the_structures_mesh": 0.0, "parting_Si2–Cl3_Å": 3.12, "bonded": "Si to 2 Si; Cl to 1 Si"}, "after": {"eV_against_the_top_on_the_structures_mesh": -0.26, "parting_Si2–Cl3_Å": 4.13, "bonded": "Si to 3 Si; Cl to 1 Si"}}, "at_the_top": {"bonds_to_the_slab_Å": {"Si2–Si(l)": [2.3, 2.34], "Cl3–Si(l)": [2.19]}, "own_bonds_Å": {"Cl1–Si2": 2.07}, "bader_charge_e": -0.74, "bader_charges_e": {"Cl1": -0.71, "Si2": 0.69, "Cl3": -0.71}, "work_function_eV": {"the_layer_alone": 4.51, "with_it": 4.83}, "wavenumbers_cm-1": "34i 59 67 71 78 164 251 344 524", "structure_Å": "Cl1 0.00 0.00 5.51; Si2 0.09 -1.15 3.79; Cl3 -0.94 -4.05 4.25; Si(l) 1.98 -1.71 2.61; Si(l) -1.52 -0.84 2.11; Si(l) -0.28 -4.50 2.22"}}, "doubts": ["Some of these results are doubtful; see the notes after them."], "notes_on_the_results": {"doubts": ["SiCl2* moves distant atoms of the slab or the layer by up to 1.23 Å, so its energy may include a change of the face itself.", "Cl* moves distant atoms of the slab or the layer by up to 1.15 Å, so its energy may include a change of the face itself.", "SiCl* moves distant atoms of the slab or the layer by up to 1.22 Å, so its energy may include a change of the face itself.", "In rev-vdW-DF2 1 of 3 starts of SiCl* didn't stay as they were. The lowest of those moved an atom of the surface by 1.6 Å, 0.10 eV below the given state, which may be short-lived.", "The top moves distant atoms of the slab or the layer by up to 1.26 Å, so its energy may include a change of the face itself.", "The layer itself may not last. In rev-vdW-DF2 a structure of it in which a copy rose out of contact with the slab lay 0.44 eV lower, and was set aside."]}, "run_times": ["a search for a fragment's layers with the learned potential PET-MAD (120 atoms): 4,148 s on 16 vCPUs (AMD EPYC).", "anneals by molecular dynamics, and relaxations with a learned potential, and not DFT (115 atoms): 154 s on one shared H100.", "relaxations with a learned potential, and not DFT (115 atoms): 2 s on one shared H100.", "rev-vdW-DF2 relaxation of a slab in our DFT code, 5 runs (115 atoms): 115 to 216 s each on 16 vCPUs (AMD EPYC).", "rev-vdW-DF2 single point on a slab in our DFT code, with a search for lower electronic states, 4 runs (115 to 118 atoms): 35 to 911 s each on 16 vCPUs (AMD EPYC).", "a search for a fragment's poses with the learned potential PET-MAD (118 atoms): 891 s on 16 vCPUs (AMD EPYC).", "a search for a step's saddles with the learned potential PET-MAD, 2 runs (118 atoms): 829 to 929 s each on 16 vCPUs (AMD EPYC, Intel Xeon).", "rev-vdW-DF2 search for a saddle and its ends in our DFT code, with the learned potential PET-MAD choosing the steps (118 atoms): 925 s on 16 vCPUs (AMD EPYC).", "r²SCAN+rVV10 single point on a slab in our DFT code, with a search for lower electronic states, 2 runs (115 to 118 atoms): 211 to 249 s each on 16 vCPUs (AMD EPYC).", "optB88-vdW single point on a slab in our DFT code, with a search for lower electronic states, 2 runs (115 to 118 atoms): 83 to 97 s each on 16 vCPUs (AMD EPYC, Intel Xeon).", "RPBE single point on a slab in our DFT code, with a search for lower electronic states, 2 runs (115 to 118 atoms): 56 to 107 s each on 16 vCPUs (AMD EPYC, Intel Xeon).", "rev-vdW-DF2 force constants of an adsorbate by finite differences in our DFT code (118 atoms): 627 s on 16 vCPUs (Intel Xeon)."]}